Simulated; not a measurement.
{"formula": "VIrSi", "space_group": "Pnma", "property": "magnetocrystalline anisotropy and orbital moments", "method": {"name": "r²SCAN with spin–orbit coupling, in the projected form, by second variation, summed by tetrahedra, without the spins' canting", "program": "dft", "known_error": "On 20 ferromagnetic metals in our tests, given their measured structures and orders, it had the measured easy direction for 16 and the anisotropy constant within a factor of two for 10, but another order can reverse its sign. r²SCAN has no unique form for spins that can tilt. On 60 random magnets with small cells, in the DFT code but with smearing, older PAW data and coarser k-meshes, the spin–orbit part in its multicollinear form, which we trust less, differed from the projected form's by a median of 21%, and had the other sign for 6."}, "notes": ["With so heavy an element, second variation can be a third off a self-consistent result.", "The anisotropy is for 0 K, and includes the dipolar energy. We haven't tested the orbital moments against measurements.", "The remaining notes are on the crystal's structure and ground state.", "r²SCAN can give a metal moments that are too large, or that the real one lacks, and can choose the wrong order.", "r²SCAN's large moments on V made several metals' volumes over 5% too large in our tests."], "structure": {"cell": {"a": 6.127, "b": 3.899, "c": 7.054}, "sites": [["V", "4c", 0.0242, 0.25, 0.177], ["Ir", "4c", 0.1592, 0.25, 0.5554], ["Si", "4c", 0.2732, 0.25, 0.8729]], "relaxed_in": "r²SCAN", "starting_structure": "a calculated one from the Open Quantum Materials Database"}, "values": {"anisotropy_constant_MJ_per_m3": 0.87, "anisotropy_energy_meV_per_magnetic_atom": 0.23, "easy_axis": "a", "hard_axis": "c", "direction_is_clear_of_the_k_point_error": true, "orbital_moments_μB": {"spins along a": {"V": 0.034, "Ir": 0.01}, "spins along b": {"V": 0.032, "Ir": 0.005}}}, "ground_state": {"method": "r²SCAN", "program": "dft", "energy_above_hull_meV_per_atom": 0, "magnetic_order": "antiferromagnetic"}, "notes_on_the_results": {"notes": ["In the calculated order, spins are parallel out to 3.18 Å, and opposed in all of the V–V pairs at 3.23 Å and in none at 3.90 Å. The real crystal's pattern can be another.", "Spin–orbit coupling is added to the collinear state by second variation. In r²SCAN the spin moments within atomic spheres are V ±1.79, Ir ±0.05 μB.", "The easiest direction is a. Spins along b cost 0.229 meV per magnetic atom more, and along c, the hardest, 0.312. The barrier between the first two is K = 0.87 MJ/m³, to within about 0.06 from the k-points and how they are summed.", "In meV per magnetic atom, the energy along b less that along a is made of +0.233 from spin–orbit coupling in second variation with smearing, +0.031 from removing the smearing and −0.034 from the dipolar fields between the atoms (without a sample's shape). Half the change in each element's spin–orbit energy is V +0.026, Ir +0.115, Si +0.003. That splits what two elements cause together equally between them, and would add up to the first part if second order were exact. Here the shares add up to +0.143, which is far from it, so they are at best a rough guide to which element causes the anisotropy.", "Orbital moments are means over a site's atoms, projected on orthogonalised (Löwdin) atomic orbitals, in second variation, and positive where parallel to the atom's spin.", "The dipolar part is summed over the spin density of the run without spin–orbit coupling. It leaves out each atom's field on itself, taking an atom to be all the points that lie nearest to it. With touching spheres as the atoms, it would be −0.035 meV per magnetic atom, in place of −0.034.", "In its projected form, r²SCAN sees the spin density only along the direction that is being tested, so a tilt of the spins away from that direction has no exchange field. Symmetry lets the spins cant when they lie along some of these directions. The projected form leaves out the energy of that canting, which can exceed the whole anisotropy, and reverse its sign.", "The finest k-mesh has 2,000 points. The directions' energies are summed on it by tetrahedra, which have no smearing but converge more slowly with the k-mesh. The density, the spin and orbital moments and the elements' shares have a Gaussian smearing of 0.1 eV. The PAW data and the cutoff, of 627 eV, are the defaults of the DFT code."]}, "run_times": {"this_property": ["r²SCAN single point (12 atoms, 250 k-points, spin-polarised): 30 s on 8 vCPUs (Intel Xeon).", "NumPy and SciPy, dipolar sum over the spin density: 6 s on 8 vCPUs (Intel Xeon).", "r²SCAN single point with force-theorem magnetic anisotropy, continued from the converged state (12 atoms, 250 k-points, 2,000-point k-mesh for the non-self-consistent bands, spin-polarised): 5.6 min on 8 vCPUs (Intel Xeon).", "Together these used 50 vCPU-minutes."]}}